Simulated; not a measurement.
{"formula": "K2Am2Ti3O10", "space_group": "Fmm2", "property": "orbital make-up of the electronic states", "method": {"name": "r²SCAN, with Löwdin's projections of the states", "program": "our DFT code", "known_error": "In our tests on 61 crystals, our DFT code and VASP agreed within 0.05 eV on a centre and 1 point on a share nine times in ten, but another choice of orbitals often changes a share by 10 to 60% of itself, and typically moves a centre by 0.1 eV, or by 0.3 for an early metal's d and 0.7 for a metal's p."}, "notes": ["Our DFT code projects the states on free atoms' orbitals, made orthogonal by Löwdin's method, and our own script averages over energy, so counts and shares are approximate.", "A shell's centre is the mean energy of the middle 80% of its filled states, over all its element's atoms, and its marks are the means around their 10% and 90% points. Its count includes its share of the bonds, so a formally empty shell has one too.", "What a shell has below the lowest energy that is counted, as in the 2s bands of N, O and F, is left out, so its count can be short.", "Energies are from the valence-band top, and states are counted down to −12 eV, or −17 for K 3p. A shell may have gaps between its marks, so its centre is a mean and needn't be a level. Weight in a distant band can pull a mark far out, and the centre too.", "In reality the 5f states of Am are much changed by spin–orbit coupling and by correlation, which are left out, so their figures are only a rough guide.", "The shares of the highest filled and the lowest empty state are means over any states that are degenerate with them. Those within 0.3 eV can differ, since a flatter band nearby can outweigh that state.", "The rest of the states lies in shells that aren't named, such as most elements' outer s, or in no orbital, as between the atoms. Most metals' empty p shells aren't projected on, so their neighbours' counts and shares take in part of that weight.", "The d shell of Am is wide enough to take in part of the neighbours' states, so its weight in the filled states can be too high.", "The remaining notes are on the crystal's structure and ground state.", "Nearly all the compounds of Am from which the hull is built are copies of like elements' compounds, so a missing competing phase is likelier than usual.", "A partly filled 5f shell has several states in r²SCAN, and a calculation can end in one that is up to 0.1 eV per atom above the lowest, with another gap and another ranking of the magnetic orders. In our tests against measurement, r²SCAN bound trivalent americium too weakly, by about 0.8 eV for each Am atom, and tetravalent by 0.4. So it can make americium divalent where it really isn't.", "The ground state's moments on americium are the spins alone, without the orbital moments that spin–orbit coupling brings. In trivalent americium, the usual kind, the orbital moment cancels the spin, so americium may really have no moment.", "r²SCAN puts the filled 5f levels of americium too high and the empty ones too low, so the real gap may be much wider than r²SCAN's, as it was by 1.5 to 2 eV in our tests of three dioxides.", "The ground state's two gaps alone don't show whether spin–orbit coupling has inverted the bands.", "r²SCAN can choose the wrong magnetic order, or give one to a crystal that really has none."], "caution": "The crystal's structure or ground state is in some doubt; see the notes after the results.", "values": {"filled_shells": {"K 3p": {"electrons_per_atom": 5.9, "centre_eV": -13.19, "lower_mark_eV": -13.4, "upper_mark_eV": -13.1}, "Am 6d": {"electrons_per_atom": 1.1, "centre_eV": -4.29, "lower_mark_eV": -5.8, "upper_mark_eV": -2.2}, "Am 5f": {"electrons_per_atom": 6.2, "centre_eV": -0.92, "lower_mark_eV": -2.3, "upper_mark_eV": -0.3}, "Ti 3d": {"electrons_per_atom": 2.0, "centre_eV": -4.44, "lower_mark_eV": -5.7, "upper_mark_eV": -2.7}, "O 2p": {"electrons_per_atom": 4.9, "centre_eV": -3.54, "lower_mark_eV": -5.4, "upper_mark_eV": -2.0}}, "shares_within_0.3_eV_of_the_valence_band_top_percent": {"Am 5f": 78, "O 2p": 18, "Am 6d": 2, "Ti 3d": 1, "the rest": 1}, "shares_within_0.3_eV_of_the_conduction_band_bottom_percent": {"Am 5f": 86, "O 2p": 11, "Am 6d": 1, "Ti 3d": 1, "the rest": 1}, "shares_of_the_highest_filled_state_percent": {"Am 5f": 67, "O 2p": 31, "Am 6d": 1, "the rest": 1}, "shares_of_the_lowest_empty_state_percent": {"Am 5f": 87, "O 2p": 6, "Am 6d": 4, "Ti 3d": 2, "the rest": 2}, "other_spins_edge_below_the_valence_band_top_eV": 1.47, "other_spins_edge_above_the_conduction_band_bottom_eV": 1.12, "top_and_bottom_have_opposite_spins": false}, "structure": {"cell": {"a": 5.467, "b": 29.401, "c": 5.482}, "sites": [["K", "8c", 0, 0.2077, 0], ["Am", "8c", 0, 0.0717, 0.012], ["Ti", "4a", 0, 0, 0.4914], ["Ti", "8c", 0, 0.1391, 0.503], ["O", "8c", 0, 0.0645, 0.4816], ["O", "8c", 0, 0.1986, 0.4991], ["O", "8d", 0.2364, 0, 0.2127], ["O", "16e", 0.2464, 0.1256, 0.7536]], "relaxed_in": "r²SCAN", "starting_structure": "a guess, made by putting other elements into another crystal's structure, with its cell estimated from like compounds, by learned potentials and a fit to DFT's volumes"}, "ground_state": {"method": "r²SCAN", "program": "our DFT code", "energy_above_hull_meV_per_atom": 13, "magnetic_order": "ferromagnetic", "kind_of_order_is_decided_in_this_method": false}, "notes_on_the_results": {"notes": ["The highest energy at which K 3p holds most of the states is −13.00 eV, and the next band begins 6.60 eV above that.", "The remaining notes are on the crystal's structure and ground state.", "The magnetic order is undecided, since the lowest states are too close to rank with confidence."]}, "run_times": {"this_property": ["Our DFT code, r²SCAN single point with density of states (17 atoms, 8×8×8 k-mesh, 15×15×15 k-mesh for the density of states, spin-polarised): 8.7 min on 16 vCPUs (Intel Xeon)."]}}